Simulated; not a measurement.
{"formula": "BiCuGe2O6", "space_group": "C2/c", "property": "band gap", "method": {"name": "HSE06, without phonons or spin–orbit coupling, but for the values that name the coupling", "program": "dft", "known_error": "In our tests on 56 compounds of Tl, Pb or Bi, HSE06 without spin–orbit coupling missed the measured gap by 0.5 eV on average, and was usually too wide."}, "notes": ["HSE06's band edges were sought on its k-mesh, at points where the ground state's bands lie at or near their edges, and where its own levels pointed to a narrower gap. So a place that symmetry doesn't fix is usually taken from those bands, and is only rough.", "The change that spin–orbit coupling makes to the gap is from HSE06 made self-consistent with it.", "In our tests on 16 gaps under 4 eV, HSE06 with the coupling was 0.2 eV narrower than measured on average, and it can be 1 eV narrower in an ionic crystal.", "Coordinates of k are in the reciprocal axes of the conventional cell.", "The remaining notes are on the crystal's structure and ground state.", "r²SCAN binds monovalent Cu in oxides too weakly against divalent Cu and the metal, by about 0.1 eV for each Cu atom in our test against measurement. So it makes Cu₂O unstable against CuO and Cu, though the real one is stable."], "structure": {"cell": {"a": 10.411, "b": 10.05, "c": 5.644, "beta": 110.71}, "sites": [["Bi", "4e", 0, 0.1213, 0.25], ["Cu", "4e", 0, 0.7239, 0.25], ["Ge", "8f", 0.1924, 0.4272, 0.2037], ["O", "8f", 0.1263, 0.2724, 0.0824], ["O", "8f", 0.1278, 0.0557, 0.6659], ["O", "8f", 0.1343, 0.4517, 0.4614]], "relaxed_in": "r²SCAN", "starting_structure": "a calculated one from the Alexandria database"}, "values": {"band_gap_eV": 2.67, "gap_type": "indirect", "valence_top_at": "Γ", "conduction_bottom_at": "near k = (0.78, 0, −0.05)", "least_direct_gap_eV": 2.72, "least_direct_gap_at": "near k = (0.78, 0, −0.05)", "band_gap_with_spin_orbit_eV": 2.3, "least_direct_gap_with_spin_orbit_eV": 2.35}, "ground_state": {"method": "r²SCAN", "program": "dft", "energy_above_hull_meV_per_atom": 105, "band_gap_eV": 1.54, "band_gap_with_spin_orbit_eV": 1.22, "magnetic_order": "none"}, "run_times": {"this_property": ["HSE06 single point with band energies, 2 runs (20 atoms): 20 s (18 k-points, bands at 2 k-points) and 31 s (36 k-points, bands at 7 k-points) on 16 vCPUs (AMD EPYC).", "HSE06+SOC single point with band energies (20 atoms, 18 k-points, bands at 2 k-points): 79 s on 32 vCPUs (AMD EPYC).", "Together these used 56 vCPU-minutes."]}}